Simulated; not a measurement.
{"formula": "Rb2AuNbS4", "space_group": "Fddd", "property": "effective masses", "method": {"name": "r²SCAN+rVV10 without spin–orbit coupling or phonons, as the bare bands' conductivity masses, averaged over each edge's carriers at 300 K", "program": "The DFT code and BoltzTraP2 26.3.1", "known_error": "In our tests against HSE06 with spin–orbit coupling, r²SCAN's mean masses were 8% off for the electrons of 12 semiconductors and 13% off for the holes of nine, which were mostly too light."}, "notes": ["A carrier's mass is the harmonic mean over directions.", "The distance to the next band is the least at one k-point, among the states within 0.1 eV of the edge.", "Coordinates of k are in the reciprocal axes of the conventional cell.", "The remaining notes are on the crystal's structure and ground state.", "The gap in r²SCAN+rVV10 is typically 20 to 30% too narrow, by our tests."], "values": {"electron_mass_mₑ": 1.7, "electron_masses_by_direction_mₑ": {"along b": 1.2, "along a": 2.0, "along c": 2.1}, "electron_density_of_states_mass_mₑ": 1.6, "effective_density_of_conduction_states_at_300_K_per_cm3": 5e+19, "conduction_bottom_at": "Γ", "distance_to_the_next_conduction_band_eV": 0.06, "hole_mass_mₑ": 1.3, "hole_masses_by_direction_mₑ": {"along c": 0.9, "along a": 1.0, "along b": 3.2}, "hole_density_of_states_mass_mₑ": 2.1, "effective_density_of_valence_states_at_300_K_per_cm3": 7.7e+19, "valence_top_at": "near k = (0.57, 0, 0)", "distance_to_the_next_valence_band_eV": 0.35}, "structure": {"origin_choice": 2, "cell": {"a": 5.773, "b": 13.459, "c": 23.42}, "sites": [["Rb", "16g", 0.125, 0.125, 0.302], ["Au", "8a", 0.125, 0.125, 0.125], ["Nb", "8b", 0.125, 0.125, 0.625], ["S", "32h", 0.0983, 0.2726, 0.8184]], "relaxed_in": "r²SCAN+rVV10", "starting_structure": "a calculated one from the Alexandria database"}, "ground_state": {"method": "r²SCAN+rVV10", "program": "dft", "energy_above_hull_meV_per_atom": 33, "magnetic_order": "none"}, "run_times": {"this_property": ["r²SCAN+rVV10 single point with band energies, 5 runs (16 atoms, 20 k-points): from 16 s (bands at 253 k-points) to 55 s (bands at 320 k-points) on 16 vCPUs (Intel Xeon), summing to 2.9 min.", "BoltzTraP2, band interpolation and Boltzmann transport (16 atoms, 6 bands, 484 irreducible k-points): 6 s on 4 vCPUs (AMD EPYC).", "Together these used 46 vCPU-minutes."]}}